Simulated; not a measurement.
{"material": "Mo₃Os on Ge(111)", "family": "metallic compounds on silicon and germanium", "design": {"semiconductor": "Ge", "face": "(111)", "contact": "Mo3Os"}, "name": "Mo₃Os on Ge(111)", "semiconductor": "Ge", "semiconductor_face": "(111)", "contact": "Mo3Os", "contact_structure": "relaxed from COD 1538575", "contact_space_group": "Pm-3n", "spin": "none, so any magnetic order is left out", "terminating_element": null, "segregated_element": null, "method": "Periodic cells of alternating semiconductor and contact, each with two interfaces and its own orientation of the contact, which takes the strain. The learned potential PET-MAD chose each cell's endings and arrangement. Our DFT code then relaxed all but the semiconductor's middle in r²SCAN (PAW, 480 eV). A barrier joins r²SCAN's Fermi level to the bulk's HSE06 band edges through the electrostatic potential in that middle, with spin–orbit coupling in the valence edge. It and the interface energy are means of the cell's two interfaces. The interface energy is against the bulk semiconductor and the strained contact, whose strain energy is the learned potential's, at the chemical potentials given, which are in the middle of any range that is left free, and against the pure element for any added atoms. That with no reservoir has each cell at the potentials that favour it least, of those that the two crystals allow. A relaxation has settled once its forces are under 0.12 eV/Å and the next step promises under 0.03 eV, or once they are under 0.35 eV/Å and two steps have gained under 0.03 eV.", "check_against_measurements": {"summary": "This method failed its comparison with measurements on such contacts. Against published barriers of 12 compound contacts on Si and Ge, half of them sputtered nitrides and most with one reading, it was 0.30 eV off (root mean square). The difference between two contacts was 0.36 eV off, which is worse than the 0.26 eV of predicting none, and had the right sign in only 7 of 18 pairs that differ by 0.2 eV or more. Three of the nitrides, including the worst miss, had an amorphous layer at the interface, which the calculation lacks, but it fails without them too. SiGe and interface energies are unchecked. So these values are this method's, and aren't known to be a real contact's.", "properties": {}}, "known_limit": "In the comparison with measurements, six of the seven contacts on Ge whose electron barriers were calculated under 0.35 eV measure 0.49 to 0.60 eV. So a low calculated electron barrier on Ge, or a high one for holes, is probably not a real contact's.", "notes": ["with one cell, the barrier is that of the arrangement found, and another search could give a different one", "every interface is clean and at 0 K; the search lets the outer 3 to 4 Å of each crystal mix, which for a reactive metal can take up most or all of the contact, as that may be only 11 Å thick", "the search is short and can miss the lowest arrangement, and the barriers have no image lowering or band bending", "the k-mesh is shifted to leave out the zone's centre, so states at a band's very edge aren't sampled; a negative barrier means that the Fermi level lies in the band, and its size is rough", "VASP supplied the band edges' small steps from the k-mesh to the true extrema, and the spin–orbit shift"], "electron_barrier_eV": 0.62, "hole_barrier_eV": 0.03, "hse06_band_gap_eV": 0.65, "interface_energy_J_per_m2": 1.09, "interface_energy_with_no_reservoir_J_per_m2": 1.09, "values_are": "means over the cells", "cells_without_a_result": 0, "barrier_standard_error_eV": 0.14, "barrier_standard_error_is": "from the 0.14 eV by which such a contact's cells usually scatter", "chemical_potentials_against_the_elements_eV": {"Ge": 0.0, "Mo": 0.01, "Os": 0.01}, "cells": [{"contact_face": "(111)", "contact_strains_percent": [-1.1, -1.1], "area_angstrom2": 41.8, "formula": "Ge44Mo24Os9", "electron_barrier_eV": 0.62, "hole_barrier_eV": 0.03, "interface_energy_J_per_m2": 1.09, "depth_of_the_deepest_atom_whose_bonding_differs_from_the_bulks_angstrom": 4.0, "k_mesh": [4, 4, 1], "largest_force_eV_per_angstrom": 0.107, "relaxation_settled": true, "thickest_mixed_layer_angstrom": 0.0, "contact_atoms": 33, "contact_atoms_over_3.6_angstrom_from_the_semiconductors": 17, "structure_from_the_learned_potential": {"lattice_angstrom": [[0.0, 6.951, 0.0], [-6.02, -3.476, 0.0], [-2.022, 1.165, 35.386]], "species": ["Os", "Mo", "Mo", "Mo", "Os", "Mo", "Mo", "Mo", "Os", "Ge", "Ge", "Ge", "Ge", "Ge", "Ge", "Ge", "Ge", "Ge", "Ge", "Ge", "Ge", "Ge", "Ge", "Ge", "Ge", "Ge", "Ge", "Ge", "Ge", "Ge", "Ge", "Ge", "Ge", "Ge", "Ge", "Ge", "Ge", "Ge", "Ge", "Ge", "Ge", "Ge", "Ge", "Ge", "Ge", "Ge", "Ge", "Ge", "Ge", "Ge", "Ge", "Ge", "Ge", "Os", "Mo", "Mo", "Mo", "Os", "Mo", "Mo", "Mo", "Os", "Mo", "Mo", "Mo", "Os", "Mo", "Mo", "Mo", "Os", "Mo", "Mo", "Mo", "Os", "Mo", "Mo", "Mo"], "cartesian_positions_angstrom": [[-2.007, 1.158, -14.773], [-5.562, -3.158, -14.149], [-2.508, 3.713, -14.148], [-3.971, -0.555, -14.147], [-6.019, 1.157, -12.982], [-1.957, -0.6, -12.663], [-0.508, 2.078, -12.659], [-3.553, 1.994, -12.66], [-4.012, 4.634, -12.176], [-5.741, 3.168, -11.222], [-1.88, 3.864, -11.22], [-4.413, -0.088, -11.222], [-2.007, 1.155, -10.729], [-5.954, 3.402, -8.676], [-1.965, 3.565, -8.672], [-4.102, -0.014, -8.674], [-2.001, 1.158, -7.934], [-4.008, 4.633, -7.798], [-6.014, 1.16, -7.733], [-2.007, 1.158, -5.325], [-4.013, -2.317, -5.325], [0.0, 4.634, -5.325], [0.0, 2.317, -4.506], [-2.007, 5.793, -4.506], [-4.013, 2.317, -4.506], [0.0, 2.317, -2.048], [-2.007, -1.158, -2.048], [-4.013, 2.317, -2.048], [-4.013, 0.0, -1.229], [0.0, 6.951, -1.229], [-2.007, 3.476, -1.229], [-4.013, 0.0, 1.229], [0.0, 0.0, 1.229], [-2.007, 3.476, 1.229], [-2.007, 1.158, 2.048], [-4.013, 4.634, 2.048], [0.0, 4.634, 2.048], [-2.007, 1.158, 4.506], [-4.013, -2.317, 4.506], [0.0, 4.634, 4.506], [0.0, 2.317, 5.325], [-2.007, 5.793, 5.325], [-4.013, 2.317, 5.325], [-2.009, 5.792, 7.733], [-4.017, 2.315, 7.801], [-6.023, -1.162, 7.928], [-2.07, 3.55, 8.67], [-3.923, 0.011, 8.67], [-0.039, 6.86, 8.675], [-0.018, 2.317, 10.711], [-3.621, 0.09, 11.213], [-2.295, 3.781, 11.215], [-0.145, 6.56, 11.219], [-4.028, 2.32, 12.166], [-0.064, 4.082, 12.644], [-4.488, -1.989, 12.646], [-1.516, 1.398, 12.65], [-2.022, -1.158, 12.999], [-4.076, 0.562, 14.142], [-5.53, 3.243, 14.143], [-2.479, 3.165, 14.142], [-0.017, 2.323, 14.757], [-2.015, 0.541, 15.487], [-0.56, 4.944, 15.49], [-3.496, -1.989, 15.486], [-4.03, 2.324, 16.234], [-0.024, 0.596, 16.966], [-1.508, 3.194, 16.969], [-4.533, -0.295, 16.968], [-2.022, -1.152, 17.684], [-4.022, 4.052, 18.412], [-2.534, 1.45, 18.415], [-5.532, 1.465, 18.416], [-0.016, 2.323, 19.148], [-2.032, 4.11, 19.892], [-3.482, -0.3, 19.893], [-0.554, -0.315, 19.892]]}, "structure_relaxed_in_r2scan": {"lattice_angstrom": [[0.0, 6.951, 0.0], [-6.02, -3.476, 0.0], [-1.96, 1.122, 35.37]], "species": ["Os", "Mo", "Mo", "Mo", "Os", "Mo", "Mo", "Mo", "Os", "Ge", "Ge", "Ge", "Ge", "Ge", "Ge", "Ge", "Ge", "Ge", "Ge", "Ge", "Ge", "Ge", "Ge", "Ge", "Ge", "Ge", "Ge", "Ge", "Ge", "Ge", "Ge", "Ge", "Ge", "Ge", "Ge", "Ge", "Ge", "Ge", "Ge", "Ge", "Ge", "Ge", "Ge", "Ge", "Ge", "Ge", "Ge", "Ge", "Ge", "Ge", "Ge", "Ge", "Ge", "Os", "Mo", "Mo", "Mo", "Os", "Mo", "Mo", "Mo", "Os", "Mo", "Mo", "Mo", "Os", "Mo", "Mo", "Mo", "Os", "Mo", "Mo", "Mo", "Os", "Mo", "Mo", "Mo"], "cartesian_positions_angstrom": [[-2.043, 1.18, -14.796], [-5.579, -3.141, -14.092], [-2.536, 3.755, -14.133], [-4.032, -0.579, -14.102], [-6.059, 1.162, -13.052], [-1.985, -0.604, -12.641], [-0.508, 2.095, -12.619], [-3.61, 2.02, -12.677], [-4.042, 4.646, -12.118], [-5.77, 3.154, -11.201], [-1.885, 3.888, -11.218], [-4.437, -0.045, -11.195], [-2.075, 1.144, -10.738], [-5.984, 3.412, -8.673], [-1.965, 3.55, -8.678], [-4.096, -0.001, -8.662], [-2.002, 1.16, -7.894], [-4.005, 4.627, -7.824], [-6.014, 1.159, -7.739], [-2.007, 1.158, -5.325], [-4.013, -2.317, -5.325], [0.0, 4.634, -5.325], [0.0, 2.317, -4.506], [-2.007, 5.793, -4.506], [-4.013, 2.317, -4.506], [0.0, 2.317, -2.048], [-2.007, -1.158, -2.048], [-4.013, 2.317, -2.048], [-4.013, 0.0, -1.229], [0.0, 6.951, -1.229], [-2.007, 3.476, -1.229], [-4.013, 0.0, 1.229], [0.0, 0.0, 1.229], [-2.007, 3.476, 1.229], [-2.007, 1.158, 2.048], [-4.013, 4.634, 2.048], [0.0, 4.634, 2.048], [-2.007, 1.158, 4.506], [-4.013, -2.317, 4.506], [0.0, 4.634, 4.506], [0.0, 2.317, 5.325], [-2.007, 5.793, 5.325], [-4.013, 2.317, 5.325], [-2.023, 5.798, 7.738], [-4.034, 2.327, 7.824], [-6.038, -1.154, 7.893], [-2.058, 3.545, 8.671], [-3.943, 0.005, 8.661], [-0.054, 6.883, 8.676], [0.039, 2.344, 10.735], [-3.616, 0.059, 11.193], [-2.284, 3.81, 11.198], [-0.15, 6.553, 11.216], [-4.014, 2.32, 12.117], [-0.051, 4.092, 12.637], [-4.445, -2.006, 12.674], [-1.527, 1.395, 12.616], [-1.996, -1.149, 13.051], [-4.025, 0.594, 14.099], [-5.522, 3.211, 14.13], [-2.478, 3.156, 14.088], [0.006, 2.311, 14.795], [-1.956, 0.538, 15.439], [-0.56, 4.891, 15.454], [-3.5, -1.975, 15.497], [-3.999, 2.301, 16.213], [-0.019, 0.531, 16.997], [-1.483, 3.186, 17.002], [-4.539, -0.325, 16.942], [-1.999, -1.168, 17.683], [-3.98, 4.083, 18.372], [-2.518, 1.428, 18.365], [-5.48, 1.463, 18.425], [0.001, 2.313, 19.155], [-2.042, 4.076, 19.927], [-3.437, -0.278, 19.914], [-0.498, -0.363, 19.87]]}}], "run_times": ["structure search with the learned potential PET-MAD, 2 runs (77 to 150 atoms): 335 to 1,069 s each on 16 vCPUs (AMD EPYC, Intel Xeon).", "r²SCAN relaxation in our DFT code (77 atoms): 185 s on 16 vCPUs (AMD EPYC).", "r²SCAN single point in our DFT code (77 atoms): 214 s on 16 vCPUs (AMD EPYC)."]}